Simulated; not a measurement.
{"formula": "CdZnSe2", "space_group": "P-4m2", "property": "lattice thermal conductivity", "of": {"temperature_K": 600}, "method": {"name": "the phonons' Boltzmann equation with three-phonon, four-phonon and isotope scattering, and wave-like tunnelling between branches, on forces from r²SCAN+rVV10", "program": "The DFT code, phono3py 4.13 and FourPhonon 1.3, with our own scripts for the force constants", "known_error": "In our tests near 300 K, some in PBEsol, crystals that were too anharmonic for this method or had imaginary modes came out at 0.3 to 4 times the measured value."}, "notes": ["Cd and Zn are ordered here on sites with like surroundings, over which a real sample may mix them at random. The conductivity is the ordered model's. Scattering by disorder is left out, so the disordered alloy's may be several times lower, above all where it mixes unlike masses.", "Wavevectors q are in the reciprocal axes of the conventional cell.", "The remaining notes are on the crystal's structure and ground state.", "The gap in r²SCAN+rVV10 is typically 20 to 30% too narrow, by our tests."], "caution": "Some of these results are doubtful; see the notes after them.", "structure": {"cell": {"a": 4.125, "c": 5.939}, "sites": [["Cd", "1a", 0, 0, 0], ["Zn", "1c", 0.5, 0.5, 0.5], ["Se", "2g", 0, 0.5, 0.2739]], "relaxed_in": "r²SCAN+rVV10", "starting_structure": "a calculated one from the Materials Project"}, "values": {"conductivity_W_per_m_K": null}, "ground_state": {"method": "r²SCAN+rVV10", "program": "dft", "energy_above_hull_meV_per_atom": 14, "magnetic_order": "none"}, "notes_on_the_results": {"notes": ["The conductivity isn't settled, since in displacements as large as thermal motion's at 600 K the cubic forces are 30.7% of the harmonic ones, and we trust force constants of the lattice at rest only up to 30%. Its phonons' widths are on average 4.8% of their frequencies. The fitted force constants give no imaginary phonon.", "The solution itself came to 2.82 W/(m K), as a mean over directions. That and the figures below may be far off, and count as no values. In our tests, crystals that were too anharmonic mostly came out at 0.4 to 0.9 times their measured conductivities, but CuI at 4 times. The force constants were fitted to the forces in 128 randomly displaced supercells, with Born charges found by perturbation theory with r²SCAN.", "By direction, the solution came to 2.94 W/(m K) in the plane of a and b, and 2.57 along c.", "The heat capacity is 1.62 MJ/(m³ K). In displacements as large as classical thermal motion's, the cubic forces are 31% of the harmonic ones. The strongest bonds set that figure, which says little of a loosely held atom. Over all the modes, most of which carry little heat, the phonons' widths are on average 4.8% of their frequencies, and would be 3.1% without four-phonon scattering. Four-phonon collisions make 32% of the scattering of those that carry the heat.", "Half of the heat is carried by phonons below 32 cm⁻¹, and nine tenths below 88, in a spectrum that reaches 231. Half is carried by free paths of over 41 nm, in modes that hold 1.0% of the heat capacity. Half is carried by phonons that are faster than 2.0 km/s, and half by those that live longer than 20 ps. These medians follow whichever modes still carry the heat, so more scattering can raise them.", "By frequency, in steps of 20 cm⁻¹ from zero, the shares of the heat are 26, 37, 16, 9, 5 and 4%, with 4% above 120. By branch, counted from the lowest at each wavevector, the first 6 carry 26, 29, 23, 6, 13 and 1%, and the other 6 together 1%.", "These are the 8 modes with the largest shares of the heat on this mesh of 3,757 wavevectors, each with its number of equivalent wavevectors, its frequency, speed and lifetime, and their joint share: branch 3 at q = (1/17, 0, 0), ×4, 19 cm⁻¹, 4.0 km/s, 99 ps, 5.0%; branch 3 at q = (1/17, 0, 1/13), ×8, 28 cm⁻¹, 4.2 km/s, 35 ps, 3.2%; branch 3 at q = (1/17, 1/17, 1/13), ×8, 31 cm⁻¹, 3.8 km/s, 34 ps, 2.3%; branch 3 at q = (0, 0, 1/13), ×2, 17 cm⁻¹, 3.8 km/s, 93 ps, 1.9%; branch 2 at q = (1/17, 0, 1/13), ×8, 11 cm⁻¹, 1.8 km/s, 110 ps, 1.8%; branch 1 at q = (1/17, 0, 1/13), ×8, 11 cm⁻¹, 1.7 km/s, 110 ps, 1.6%; branch 3 at q = (1/17, 1/17, 0), ×4, 25 cm⁻¹, 3.6 km/s, 44 ps, 1.6%; branch 2 at q = (2/17, 1/17, 1/13), ×16, 23 cm⁻¹, 2.2 km/s, 38 ps, 1.5%. The modes nearest Γ also stand for the longer waves that the mesh misses, so their shares, and those of the lowest frequencies, depend on the mesh. The four-phonon rates are sampled at random, so the lifetime and share of a mode that is scattered mostly that way can be far off.", "It would be 52% higher without four-phonon scattering, 1% higher with one isotope of each element, and 2% lower by relaxation times, which treat every collision as resisting the flow. Tunnelling between modes gives 4% of it, or 0.13 W/(m K), which is left out of the shares of the heat above. Tunnelling isn't calculated again for any figure in grains, with one isotope or without four-phonon scattering. Our own correction for the longest sound waves, which phono3py's mesh samples poorly, gives 10% of the conductivity. In grains of 100 nm, whose walls scatter every phonon, it is 1.88 W/(m K), or 67% as much.", "At 600 K its phonons are strongly damped. Heat then also shifts their frequencies, which is left out, and can change the value by a third or more.", "A separate calculation of its harmonic spectrum, by frozen waves, found no imaginary mode at its own wavevectors.", "The remaining notes are on the crystal's structure and ground state.", "Another structure of this formula, one built by analogy in space group I-42d, lies 10 meV per atom below the crystal."]}, "run_times": {"this_property": ["Drawing of randomly displaced supercells: 1 s on 4 vCPUs (AMD EPYC).", "r²SCAN+rVV10 single point, 40 runs: from 7 s (32 atoms, 2×2×2 k-mesh) to 28 s (32 atoms, 3×3×3 k-mesh) on 16 vCPUs, summing to 8.3 min.", "r²SCAN+rVV10 single point, 92 runs: from 7 s (16 atoms, 2×2×2 k-mesh) to 32 s (24 atoms, 12 k-points) on 4 vCPUs (AMD EPYC), summing to 32 min.", "r²SCAN DFPT permittivity and Born charges with their ground state (4 atoms, 216 k-points, 1,000-point k-mesh for the density and further k-points of its own for the field's response): 58 s on 4 vCPUs (AMD EPYC).", "phono3py and FourPhonon, phonon Boltzmann transport with three-phonon scattering and randomly sampled four-phonon processes, after a fit of force constants to given forces (4 atoms, 3,757 three-phonon q-points): 2.3 min on 16 vCPUs (Intel Xeon).", "Together these used 5.1 vCPU-hours."]}}